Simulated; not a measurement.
{"material": "amorphous Ga₀.₉Mg₀.₁O₁.₄₅ on 4H-SiC", "family": "amorphous insulators on GaN and silicon carbide", "design": {"channel": "4H-SiC", "host": "Ga", "guest": "Mg", "share": 0.1, "nitrogen": 0}, "what": "one cell of amorphous Ga₀.₉Mg₀.₁O₁.₄₅", "formula": "Ga46Mg5O74", "method": "Quenched from the melt with the learned potential PET-MAD, which also gave the vibrations, and relaxed with its cell in r²SCAN (our DFT code). The gap with vibrations is from one snapshot, so its difference from the gap at rest is noisy. A gap is at Γ. It passes over one filled level for every 20 anions, and up to as many empty ones that are spread over fewer than ten atoms. The optical permittivity is from r²SCAN in VASP.", "check_against_measurements": {"summary": "Barriers for holes were compared with 18 photoemission values from three groups, mostly of simple oxides on GaN. A change of insulator within one group's values was 0.63 eV off, against 1.03 eV for predicting no change, but among the metal oxides alone it was hardly better than predicting no change. Barriers for electrons failed the same check (1.6 eV off, no better than no change), and oxynitrides, the interface's own dipole and the other properties are unchecked.", "properties": {"barrier for holes": {"bar": "missed, with an error in a change of 0.63 eV, where 0.5 was allowed and predicting no change gives 1.03", "least_change_taken_as_resolved": "0.65 eV"}}, "failed": {"barrier for electrons": "an error in a change of 1.63 eV, against a bar of 0.50 and 1.60 for predicting no change"}}, "known_limit": "Against 12 measured cases on GaN and SiC, ten of this method's conduction edges were within about 0.8 eV, as often high as low. MgO's was about 3 eV too low, and that of an oxide of Al and Ti 1.5 eV too high. So a change in the barrier for electrons between insulators was no better than predicting none.", "caveats": ["By our own rule, a cell is partly crystallised if its cations' strongest Bragg peak is over half a perfect crystal's. Glassy ones have 0.15 to 0.4 of it, and some lie between.", "The hybrid's gaps of these glasses can miss those of real films by about 2 eV either way. Silica's is 9.9 eV against a measured 8.9 (Afanas'ev and Stesmans, 2000), and MgO's barriers on GaN are 2.3 eV for holes and 0.1 for electrons, against a measured 1.2 and 2.8 (Supardan and colleagues, 2019)."], "quench_ps": 15.3, "partly_crystallised": false, "density_g_cm3": 4.815, "optical_permittivity_zz": 3.349, "gap_ev": {"r2scan": 2.643, "hse06": 3.797, "dielectric_dependent_pbe0": 5.021, "dielectric_dependent_pbe0_with_vibrations": 4.842}, "cations": {"Ga": {"anions_around": 4.37, "median_bond_angstrom": 1.878}, "Mg": {"anions_around": 4.8, "median_bond_angstrom": 2.06}}, "largest_force_left_ev_angstrom": 0.044, "structure_from_learned_potential": {"lattice_angstrom": [[11.599, 0.0, 0.0], [0.0, 11.599, 0.0], [0.0, 0.0, 11.599]], "sites_fractional": [["O", 0.7191, 0.2939, 0.5361], ["O", 0.593, 0.3973, 0.3217], ["Ga", 0.4399, 0.4525, 0.8198], ["O", 0.0153, 0.9525, 0.434], ["Ga", 0.0572, 0.1047, 0.3819], ["O", 0.3707, 0.4262, 0.2212], ["O", 0.4091, 0.1802, 0.9171], ["Ga", 0.2723, 0.654, 0.6571], ["Ga", 0.7273, 0.7904, 0.3513], ["O", 0.1528, 0.568, 0.7255], ["O", 0.7506, 0.9939, 0.0384], ["O", 0.3992, 0.8946, 0.5495], ["Ga", 0.1383, 0.3614, 0.4467], ["Ga", 0.9623, 0.0331, 0.7498], ["O", 0.0448, 0.7647, 0.8311], ["Ga", 0.8556, 0.5229, 0.0284], ["O", 0.7411, 0.5591, 0.7303], ["Mg", 0.8634, 0.5739, 0.31], ["O", 0.5431, 0.7297, 0.8764], ["Ga", 0.8573, 0.9318, 0.4911], ["O", 0.9592, 0.1433, 0.2627], ["O", 0.1713, 0.278, 0.8428], ["O", 0.6519, 0.1889, 0.9415], ["Ga", 0.0893, 0.5253, 0.1494], ["O", 0.4064, 0.5749, 0.7318], ["O", 0.9201, 0.6538, 0.6377], ["Ga", 0.4513, 0.2009, 0.098], ["O", 0.9422, 0.9006, 0.646], ["O", 0.2927, 0.2364, 0.0957], ["O", 0.7848, 0.3261, 0.829], ["O", 0.7645, 0.7777, 0.7952], ["Ga", 0.6, 0.1191, 0.3046], ["Ga", 0.6929, 0.3409, 0.2045], ["O", 0.9747, 0.7083, 0.3374], ["O", 0.7224, 0.1877, 0.2328], ["O", 0.94, 0.5221, 0.8948], ["Ga", 0.1597, 0.8766, 0.8125], ["Ga", 0.2412, 0.3272, 0.9682], ["O", 0.156, 0.9633, 0.6627], ["O", 0.8045, 0.0742, 0.5303], ["Ga", 0.23, 0.3378, 0.2123], ["O", 0.326, 0.7924, 0.0625], ["Ga", 0.0842, 0.293, 0.7178], ["Mg", 0.3775, 0.0388, 0.4463], ["O", 0.1919, 0.3205, 0.5987], ["O", 0.3454, 0.6163, 0.5205], ["Ga", 0.6508, 0.0757, 0.5727], ["O", 0.5724, 0.9789, 0.8765], ["Ga", 0.9856, 0.8515, 0.2686], ["O", 0.7793, 0.7919, 0.5032], ["Ga", 0.6882, 0.915, 0.7868], ["O", 0.5843, 0.4643, 0.5637], ["Ga", 0.3374, 0.2565, 0.6152], ["Ga", 0.598, 0.9717, 0.0478], ["O", 0.9845, 0.1733, 0.6871], ["O", 0.5959, 0.1686, 0.6905], ["O", 0.7817, 0.5559, 0.4609], ["O", 0.0772, 0.3828, 0.281], ["O", 0.5926, 0.693, 0.5965], ["O", 0.8198, 0.3927, 0.3084], ["O", 0.1413, 0.7328, 0.5258], ["Ga", 0.3221, 0.9531, 0.6773], ["Ga", 0.4358, 0.3352, 0.3461], ["O", 0.4499, 0.2872, 0.5004], ["O", 0.2946, 0.9706, 0.8423], ["O", 0.5602, 0.8146, 0.1054], ["Ga", 0.9432, 0.2962, 0.2987], ["Ga", 0.6967, 0.4245, 0.4443], ["O", 0.1869, 0.6081, 0.2548], ["O", 0.1961, 0.0235, 0.0737], ["O", 0.2773, 0.7905, 0.736], ["Ga", 0.5417, 0.8323, 0.5418], ["Mg", 0.8732, 0.2291, 0.5715], ["O", 0.372, 0.9405, 0.2968], ["Ga", 0.2357, 0.9777, 0.2263], ["Ga", 0.0345, 0.0278, 0.0292], ["Ga", 0.9145, 0.7701, 0.7461], ["O", 0.9352, 0.5462, 0.1585], ["O", 0.9647, 0.9374, 0.1391], ["O", 0.1303, 0.6376, 0.0381], ["O", 0.4654, 0.1958, 0.2625], ["Mg", 0.8297, 0.0454, 0.1861], ["O", 0.8296, 0.9117, 0.321], ["O", 0.0091, 0.2483, 0.4534], ["Ga", 0.0375, 0.5482, 0.6207], ["Ga", 0.5703, 0.312, 0.6119], ["O", 0.6179, 0.9859, 0.2214], ["Ga", 0.854, 0.4524, 0.7767], ["Ga", 0.6612, 0.6301, 0.8507], ["O", 0.0822, 0.5123, 0.4727], ["O", 0.5066, 0.604, 0.0946], ["O", 0.5571, 0.0682, 0.4467], ["Ga", 0.6499, 0.675, 0.1166], ["O", 0.1517, 0.3989, 0.0796], ["O", 0.8072, 0.0308, 0.7991], ["O", 0.7593, 0.4, 0.0684], ["O", 0.3574, 0.44, 0.9563], ["O", 0.4498, 0.0364, 0.0765], ["O", 0.206, 0.0728, 0.3519], ["O", 0.3441, 0.101, 0.6093], ["O", 0.2667, 0.3091, 0.3674], ["Ga", 0.088, 0.8739, 0.5569], ["Ga", 0.4506, 0.4576, 0.0896], ["Ga", 0.2082, 0.7275, 0.1409], ["O", 0.6297, 0.9309, 0.6377], ["Ga", 0.3235, 0.0487, 0.9721], ["O", 0.5708, 0.8084, 0.3799], ["O", 0.5851, 0.474, 0.8851], ["O", 0.742, 0.6336, 0.9956], ["O", 0.7351, 0.674, 0.2458], ["O", 0.5509, 0.3309, 0.0843], ["O", 0.9295, 0.1455, 0.0139], ["O", 0.0524, 0.9878, 0.8738], ["Ga", 0.755, 0.6466, 0.5883], ["Ga", 0.5048, 0.8802, 0.2523], ["O", 0.9697, 0.4064, 0.6716], ["Mg", 0.0875, 0.6102, 0.8799], ["Ga", 0.4804, 0.578, 0.5875], ["Ga", 0.5397, 0.1349, 0.8371], ["Ga", 0.7959, 0.1117, 0.9396], ["Ga", 0.6728, 0.3495, 0.9404], ["Ga", 0.1172, 0.6514, 0.3915], ["Ga", 0.4515, 0.7312, 0.9993], ["O", 0.1515, 0.8409, 0.2407], ["O", 0.4407, 0.3269, 0.7221]]}, "structure_after_r2scan": {"lattice_angstrom": [[11.552, 0.121, 0.011], [0.121, 11.817, 0.105], [0.011, 0.105, 11.404]], "sites_fractional": [["O", 0.7199, 0.2965, 0.5357], ["O", 0.592, 0.3969, 0.3191], ["Ga", 0.4391, 0.4536, 0.8156], ["O", 0.0154, 0.9523, 0.4317], ["Ga", 0.056, 0.1053, 0.3834], ["O", 0.3687, 0.4252, 0.2178], ["O", 0.4084, 0.1794, 0.9134], ["Ga", 0.271, 0.6588, 0.6557], ["Ga", 0.7286, 0.7932, 0.3509], ["O", 0.1566, 0.5684, 0.7276], ["O", 0.7529, 0.9933, 0.0385], ["O", 0.3994, 0.8985, 0.5532], ["Ga", 0.1371, 0.3606, 0.4465], ["Ga", 0.9658, 0.0285, 0.7478], ["O", 0.0461, 0.7641, 0.8321], ["Ga", 0.8536, 0.5196, 0.0307], ["O", 0.7403, 0.5599, 0.731], ["Mg", 0.8659, 0.5769, 0.3126], ["O", 0.5411, 0.7313, 0.8727], ["Ga", 0.8561, 0.9302, 0.4928], ["O", 0.9604, 0.1478, 0.2609], ["O", 0.1681, 0.2678, 0.8467], ["O", 0.6527, 0.1889, 0.9392], ["Ga", 0.0907, 0.5292, 0.1501], ["O", 0.4068, 0.5771, 0.7285], ["O", 0.9223, 0.6509, 0.6406], ["Ga", 0.4501, 0.2025, 0.0925], ["O", 0.9429, 0.8984, 0.6447], ["O", 0.2909, 0.239, 0.094], ["O", 0.7812, 0.3284, 0.8241], ["O", 0.7663, 0.777, 0.7974], ["Ga", 0.5988, 0.1168, 0.3012], ["Ga", 0.6933, 0.3381, 0.2046], ["O", 0.9769, 0.7093, 0.3376], ["O", 0.7215, 0.1859, 0.2314], ["O", 0.9396, 0.5215, 0.8957], ["Ga", 0.162, 0.8724, 0.8175], ["Ga", 0.2381, 0.3308, 0.9653], ["O", 0.1544, 0.9634, 0.6624], ["O", 0.8029, 0.0723, 0.5283], ["Ga", 0.2292, 0.3381, 0.2107], ["O", 0.3215, 0.7944, 0.0587], ["Ga", 0.0818, 0.2868, 0.7187], ["Mg", 0.3753, 0.0411, 0.4467], ["O", 0.1911, 0.3184, 0.6002], ["O", 0.3456, 0.6264, 0.5154], ["Ga", 0.6484, 0.0727, 0.5721], ["O", 0.5749, 0.9795, 0.8768], ["Ga", 0.9882, 0.8537, 0.2732], ["O", 0.7823, 0.7903, 0.5046], ["Ga", 0.6923, 0.9138, 0.7887], ["O", 0.58, 0.4645, 0.5583], ["Ga", 0.3392, 0.2558, 0.6161], ["Ga", 0.5997, 0.9709, 0.049], ["O", 0.9836, 0.1698, 0.6886], ["O", 0.5955, 0.1674, 0.6876], ["O", 0.7841, 0.5535, 0.4632], ["O", 0.0761, 0.3834, 0.2828], ["O", 0.5935, 0.6928, 0.5964], ["O", 0.818, 0.3917, 0.3083], ["O", 0.1417, 0.7334, 0.5288], ["Ga", 0.3211, 0.9572, 0.6802], ["Ga", 0.4366, 0.3343, 0.3434], ["O", 0.4514, 0.2858, 0.4995], ["O", 0.2967, 0.9677, 0.8451], ["O", 0.5586, 0.8144, 0.1058], ["Ga", 0.9437, 0.2972, 0.2993], ["Ga", 0.6976, 0.4268, 0.4424], ["O", 0.1887, 0.6076, 0.2568], ["O", 0.1974, 0.0277, 0.0752], ["O", 0.277, 0.7898, 0.7384], ["Ga", 0.5416, 0.8329, 0.5458], ["Mg", 0.8691, 0.2234, 0.5717], ["O", 0.3723, 0.9421, 0.2986], ["Ga", 0.2345, 0.976, 0.2288], ["Ga", 0.0372, 0.0307, 0.0294], ["Ga", 0.9157, 0.7678, 0.7458], ["O", 0.935, 0.5459, 0.1602], ["O", 0.9697, 0.9429, 0.1432], ["O", 0.1304, 0.6417, 0.0392], ["O", 0.4662, 0.198, 0.2589], ["Mg", 0.8335, 0.0494, 0.1846], ["O", 0.8288, 0.9123, 0.3217], ["O", 0.0081, 0.2468, 0.4552], ["Ga", 0.04, 0.5443, 0.6248], ["Ga", 0.5711, 0.3133, 0.6098], ["O", 0.6176, 0.9844, 0.2215], ["Ga", 0.8541, 0.4523, 0.7779], ["Ga", 0.6566, 0.6274, 0.8509], ["O", 0.0853, 0.5124, 0.4741], ["O", 0.5024, 0.6048, 0.0946], ["O", 0.5544, 0.067, 0.4454], ["Ga", 0.6457, 0.6732, 0.12], ["O", 0.1494, 0.4041, 0.0772], ["O", 0.809, 0.0281, 0.7962], ["O", 0.7609, 0.3961, 0.0671], ["O", 0.3537, 0.4403, 0.9524], ["O", 0.4509, 0.0389, 0.0762], ["O", 0.2052, 0.071, 0.3546], ["O", 0.3425, 0.1031, 0.612], ["O", 0.2672, 0.3061, 0.3678], ["Ga", 0.0908, 0.8738, 0.5565], ["Ga", 0.4505, 0.4595, 0.0849], ["Ga", 0.2084, 0.7277, 0.1429], ["O", 0.6317, 0.9293, 0.6376], ["Ga", 0.3237, 0.0514, 0.9711], ["O", 0.572, 0.8106, 0.3826], ["O", 0.582, 0.4751, 0.8861], ["O", 0.7369, 0.6281, 0.9979], ["O", 0.7345, 0.6761, 0.2488], ["O", 0.5493, 0.3309, 0.0781], ["O", 0.9276, 0.1444, 0.0116], ["O", 0.0544, 0.9834, 0.8757], ["Ga", 0.7574, 0.6469, 0.5883], ["Ga", 0.5049, 0.8813, 0.2535], ["O", 0.973, 0.406, 0.6752], ["Mg", 0.0866, 0.6102, 0.8811], ["Ga", 0.4812, 0.5823, 0.5818], ["Ga", 0.5415, 0.1337, 0.8363], ["Ga", 0.7956, 0.109, 0.9363], ["Ga", 0.6706, 0.3478, 0.9396], ["Ga", 0.1202, 0.6512, 0.3952], ["Ga", 0.4496, 0.7345, 0.998], ["O", 0.155, 0.8398, 0.2445], ["O", 0.4416, 0.3283, 0.7218]]}, "run_times": ["r²SCAN and HSE06 on the channel's crystal in our DFT code (8 atoms): 8 s on 16 vCPUs (Intel Xeon).", "melt, quench and vibrations of the glass with PET-MAD, 6 runs (125 atoms): 1,055 to 1,255 s each on 4 vCPUs (Intel Xeon).", "r²SCAN relaxation of the glass in our DFT code, 6 runs (125 atoms): 165 to 654 s each on 16 vCPUs (AMD EPYC, Intel Xeon).", "levels of the glass in our DFT code, once with HSE06 and twice with dielectric-dependent PBE0, 6 runs (125 atoms): 412 to 789 s each on 16 vCPUs (AMD EPYC, Intel Xeon).", "melt and quench of the insulator on the channel with PET-MAD, 10 runs (295 atoms): 1,247 to 1,895 s each on 16 vCPUs (AMD EPYC, Intel Xeon).", "r²SCAN relaxation of the stack in our DFT code, 10 runs (391 atoms): 173 to 507 s each on 16 vCPUs (AMD EPYC, Intel Xeon)."]}